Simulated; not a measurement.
{"formula": "Sr2Sc2Sb2S", "space_group": "I4/mmm", "property": "Bader charges", "method": {"name": "r²SCAN+rVV10, with Bader's analysis of the density", "program": "our DFT code", "known_error": "In our tests on over 100 crystals, our DFT code's and VASP's mean charges of an element differed by 0.01 e in the median, and by about 0.3 e at most, in perchlorates, where our DFT code's match a calculation with all the electrons."}, "notes": ["A Bader charge is not an oxidation state: in a salt it's usually smaller, and in an alloy it also counts how the atoms share the space.", "Our own script averages the atoms' charges, and gives any maximum of the density on a bond between two like atoms of a non-metal or metalloid to those atoms.", "Electrons between the atoms, as in an electride, count as an atom's unless the density has a maximum there.", "The values leave out spin–orbit coupling."], "caution": "The crystal's structure or ground state is in some doubt; see the notes after the results.", "structure": {"cell": {"a": 4.851, "c": 16.807}, "sites": [["Sr", "4e", 0, 0, 0.1736], ["Sc", "4c", 0, 0.5, 0], ["Sb", "4e", 0, 0, 0.376], ["S", "2a", 0, 0, 0]], "relaxed_in": "r²SCAN+rVV10", "starting_structure": "a calculated one from the Alexandria database"}, "values": {"mean_charges_e": {"Sr": 1.38, "Sc": 1.48, "Sb": -2.0, "S": -1.72}, "mean_basin_volumes_Å3": {"Sr": 22.0, "Sc": 12.6, "Sb": 52.0, "S": 24.6}}, "ground_state": {"method": "r²SCAN+rVV10", "program": "our DFT code", "energy_above_hull_meV_per_atom": 96, "magnetic_order": "ferromagnetic"}, "notes_on_the_results": {"notes": ["The remaining notes are on the crystal's structure and ground state.", "DFT often gives a metal weak moments that the real one lacks, so this one's may not be real."]}, "run_times": {"this_property": ["Our DFT code, r²SCAN+rVV10 single point with Bader charges (7 atoms, 400 k-points, spin-polarised): 45 s on 4 vCPUs (AMD EPYC)."]}}